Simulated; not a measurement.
{"material": "amorphous Si₇₉Mg₁₅Al₆ oxide", "family": "silicate glasses and oxynitrides", "design": {"base": "Si", "second": "Al", "second_percent": 6, "third": "Mg", "third_percent": 15, "fourth": null, "fourth_percent": 0, "nitrogen": 0}, "nominal_atomic_percent": {"Al": 2.13, "Mg": 5.32, "O": 64.54, "Si": 28.01}, "method": "One cell of this glass, which learned potentials quenched from the melt and DFT then relaxed. One cell's values scatter about the glass's. Springs kept the hot anions from pairing. So fast a quench leaves more disorder than a real glass has, and the composition may really crystallise or unmix. VASP then calculated the cells in r²SCAN+rVV10 at one k-point, without spin. A cell counts as relaxed if no force is over 0.15 eV/Å. A learned potential proposes how the ions follow a strain or a field, and directions in which it slides are pinned. That can leave one cell's modulus a fifth too high. The moduli are Voigt's averages, an upper bound. Neighbours are counted within 1.32 times the cation's usual distance to its three nearest anions, and their means are over the cations. The mean bond length averages each kind of bond's median. The formation energy is from the elements' crystals and molecules, whose runs had their own cutoff and k-meshes, with no correction. The electrons' responses are plain r²SCAN's. The spectrum is of independent electrons on a finer mesh, with the empty bands raised by HSE06's shift. Tauc's line is fitted where α is 30,000 to 200,000 per cm, and no gap is given where it ends well below the cells' lowest transitions. The index is at 633 nm, from ε∞ in a finite field, with that spectrum's dispersion.", "check_against_measurements": {"summary": "Against measurements on dense films and bulk glasses of oxides and oxynitrides, this method's mean error, and its root-mean-square error in a change, were: density 1% low and 5% (45 cases); Young's modulus 18% low and 21% (29 cases); index 1% high and 3% (34 cases); dielectric constant κ 3% low and 37% (76 cases); Tauc gap 13% low and 23% (31 cases, and 1 with no value). Over amorphous materials of all sorts, they were 1% high and 2% for 50 bond lengths, and 1% high and 13% for 53 coordination numbers. No formation energy or thermal conductivity was compared.", "properties": {"density": {"bar": "met", "least_change_taken_as_resolved": "12%"}, "Young's modulus": {"bar": "missed, with an error in a change of 21% (23% among films), against a bar of 11% and 64% for predicting no change", "least_change_taken_as_resolved": "26%"}, "refractive index": {"bar": "missed, with an error in a change of 4.1% among films, against a bar of 3.5% and 19% for predicting no change", "least_change_taken_as_resolved": "7%"}, "dielectric constant κ": {"bar": "missed, with an error in a change of 37% (45% among films), against a bar of 15% and 90% for predicting no change", "least_change_taken_as_resolved": "57%"}, "Tauc gap": {"bar": "missed, with an error in a change of 23%, against a bar of 9% and 39% for predicting no change", "least_change_taken_as_resolved": "26%"}, "mean bond length": {"bar": "missed, with an error in a change of 2.7% among films, against a bar of 2% and 22% for predicting no change", "least_change_taken_as_resolved": "4%"}, "mean coordination number": {"bar": "missed, with an error in a change of 13% (15% among films), against a bar of 10% and 69% for predicting no change", "least_change_taken_as_resolved": "17%"}}}, "atoms_in_the_cell": {"Al": 2, "Mg": 5, "O": 64, "Si": 28}, "density_g_per_cm3": 2.364, "youngs_modulus_gpa": 76.171, "mean_coordination": 4.086, "mean_bond_length_angstrom": 1.696, "formation_energy_ev_per_atom": -2.965, "static_dielectric_constant": 4.915, "refractive_index": 1.499, "tauc_gap_ev": 6.706, "bulk_modulus_gpa": 42.839, "shear_modulus_gpa": 31.642, "electronic_dielectric_constant": 2.22, "hse06_gap_between_levels_at_gamma_ev": 5.34, "failures": [], "structure_from_the_learned_potential": {"cubic_cell_side_angstrom": 11.207, "positions_angstrom": {"Al": [[5.602, 10.862, 7.846], [6.982, 9.459, 1.842]], "Mg": [[1.913, 8.22, 1.364], [4.035, 1.738, 9.644], [1.626, 5.833, 4.131], [8.753, 8.533, 10.369], [5.475, 7.215, 0.492]], "O": [[5.751, 10.033, 9.369], [2.07, 4.2, 0.008], [9.672, 7.263, 0.53], [9.854, 8.044, 3.026], [3.416, 6.804, 0.612], [6.108, 5.3, 10.845], [2.536, 5.152, 2.4], [1.073, 6.596, 9.392], [5.943, 5.894, 6.095], [6.401, 10.426, 3.154], [4.859, 1.372, 7.841], [1.906, 9.886, 0.466], [10.999, 2.709, 10.923], [8.753, 9.694, 6.171], [5.619, 6.444, 8.601], [1.201, 2.559, 1.89], [9.571, 0.978, 6.678], [8.71, 8.358, 8.5], [5.525, 9.284, 0.763], [6.6, 8.294, 6.89], [5.204, 0.82, 5.164], [7.159, 0.137, 7.359], [8.794, 7.137, 6.093], [0.9, 6.475, 0.732], [2.362, 8.805, 8.59], [8.904, 5.667, 2.571], [1.634, 1.555, 4.284], [0.694, 10.956, 6.787], [7.964, 5.372, 8.837], [9.456, 3.261, 8.914], [6.524, 0.482, 0.027], [7.822, 0.587, 4.849], [8.525, 1.128, 1.607], [3.188, 2.375, 6.19], [1.31, 7.646, 3.195], [11.126, 1.216, 8.786], [4.97, 4.585, 1.696], [10.236, 5.366, 7.431], [8.76, 3.157, 3.087], [2.791, 0.489, 2.067], [2.129, 1.49, 10.888], [0.12, 8.431, 7.424], [9.358, 4.771, 5.059], [0.602, 2.371, 6.561], [11.131, 6.629, 5.033], [4.038, 7.498, 6.896], [8.274, 9.965, 0.584], [6.918, 4.673, 4.059], [11.123, 9.299, 4.861], [4.236, 10.109, 7.14], [4.04, 0.054, 10.858], [4.367, 4.942, 4.255], [3.591, 2.751, 2.986], [7.083, 7.477, 10.506], [2.195, 8.979, 5.965], [11.027, 8.402, 10.096], [10.205, 5.466, 10.129], [7.115, 3.269, 0.972], [7.436, 7.782, 2.028], [5.622, 3.278, 5.982], [4.828, 2.986, 10.734], [6.414, 1.851, 3.066], [1.65, 4.163, 4.927], [9.022, 0.96, 10.266]], "Si": [[6.821, 6.17, 9.637], [1.279, 2.781, 0.299], [8.253, 8.392, 7.008], [9.505, 4.879, 8.808], [2.281, 1.808, 2.849], [10.118, 2.039, 9.733], [8.134, 0.354, 0.256], [7.679, 2.369, 2.198], [3.9, 4.308, 2.852], [5.486, 10.477, 10.852], [2.32, 5.621, 0.794], [8.948, 7.171, 1.992], [11.049, 6.767, 10.654], [0.9, 8.101, 8.826], [0.682, 9.446, 6.268], [4.729, 1.939, 6.283], [8.494, 4.605, 3.718], [5.733, 3.904, 0.399], [2.622, 0.069, 0.504], [1.758, 2.698, 5.48], [5.725, 4.653, 5.137], [9.89, 5.985, 5.977], [3.256, 8.886, 7.192], [11.137, 7.96, 3.981], [8.318, 0.04, 6.286], [11.085, 1.079, 7.17], [5.569, 7.068, 7.117], [6.413, 0.555, 4.064]]}}, "structure_relaxed_by_dft": {"cubic_cell_side_angstrom": 11.174, "positions_angstrom": {"Al": [[5.577, 10.824, 7.824], [6.95, 9.41, 1.848]], "Mg": [[1.926, 8.209, 1.359], [3.998, 1.738, 9.616], [1.638, 5.846, 4.122], [8.752, 8.521, 10.324], [5.445, 7.194, 0.479]], "O": [[5.71, 9.978, 9.335], [2.052, 4.194, 0.01], [9.644, 7.236, 0.527], [9.833, 8.015, 3.011], [3.416, 6.79, 0.607], [6.089, 5.286, 10.812], [2.539, 5.15, 2.403], [1.082, 6.581, 9.375], [5.945, 5.841, 6.124], [6.362, 10.388, 3.145], [4.827, 1.353, 7.824], [1.864, 9.858, 0.43], [10.943, 2.702, 10.904], [8.715, 9.672, 6.119], [5.593, 6.473, 8.604], [1.181, 2.552, 1.898], [9.541, 0.975, 6.658], [8.674, 8.337, 8.455], [5.497, 9.243, 0.768], [6.567, 8.273, 6.837], [5.157, 0.809, 5.137], [7.131, 0.136, 7.34], [8.765, 7.113, 6.05], [0.897, 6.467, 0.746], [2.355, 8.788, 8.55], [8.906, 5.628, 2.56], [1.611, 1.546, 4.292], [0.713, 10.937, 6.772], [7.939, 5.366, 8.794], [9.422, 3.247, 8.871], [6.503, 0.461, 0.027], [7.779, 0.614, 4.828], [8.509, 1.105, 1.607], [3.169, 2.386, 6.179], [1.33, 7.644, 3.189], [11.099, 1.205, 8.771], [4.97, 4.552, 1.703], [10.231, 5.373, 7.417], [8.761, 3.121, 3.093], [2.763, 0.476, 2.062], [2.115, 1.496, 10.856], [0.115, 8.406, 7.387], [9.37, 4.747, 5.049], [0.585, 2.394, 6.557], [11.121, 6.635, 5.028], [4.009, 7.449, 6.855], [8.248, 9.91, 0.595], [6.925, 4.657, 4.06], [11.082, 9.306, 4.833], [4.235, 10.067, 7.083], [4.02, 0.052, 10.831], [4.372, 4.924, 4.259], [3.57, 2.736, 2.996], [7.09, 7.462, 10.498], [2.186, 8.945, 5.921], [10.976, 8.386, 10.055], [10.181, 5.441, 10.103], [7.134, 3.268, 0.957], [7.409, 7.738, 2.045], [5.627, 3.24, 5.964], [4.82, 2.959, 10.715], [6.385, 1.853, 3.036], [1.641, 4.172, 4.905], [8.984, 0.948, 10.228]], "Si": [[6.81, 6.165, 9.615], [1.259, 2.781, 0.308], [8.219, 8.37, 6.959], [9.48, 4.867, 8.776], [2.258, 1.792, 2.856], [10.078, 2.031, 9.704], [8.113, 0.333, 0.259], [7.672, 2.357, 2.189], [3.895, 4.291, 2.857], [5.457, 10.43, 10.818], [2.315, 5.61, 0.794], [8.922, 7.134, 1.987], [11.013, 6.748, 10.632], [0.892, 8.082, 8.795], [0.681, 9.432, 6.239], [4.702, 1.924, 6.265], [8.498, 4.575, 3.713], [5.734, 3.887, 0.4], [2.595, 0.071, 0.494], [1.74, 2.709, 5.47], [5.729, 4.625, 5.137], [9.881, 5.977, 5.958], [3.247, 8.85, 7.148], [11.115, 7.96, 3.964], [8.283, 0.052, 6.255], [11.054, 1.085, 7.153], [5.546, 7.044, 7.099], [6.37, 0.56, 4.041]]}}, "run_times": ["melt and quench on the learned potential PET-MAD-S 1.6 (with VASP's single points, to correct its pressure), 6 runs (99 to 101 atoms): 2,895 to 7,710 s each on 4 vCPUs (AMD EPYC, Intel Xeon).", "r²SCAN+rVV10 relaxation in VASP, 6 runs (99 to 101 atoms): 273 to 766 s each on 16 vCPUs (AMD EPYC).", "r²SCAN response to a field in VASP, 4 runs (99 to 101 atoms): 953 to 3,322 s each on 16 vCPUs (AMD EPYC).", "r²SCAN+rVV10 force constants in VASP, 4 runs (99 to 101 atoms): 433 to 880 s each on 16 vCPUs (AMD EPYC).", "r²SCAN+rVV10 elastic constants in VASP, 6 runs (99 to 101 atoms): 689 to 1,094 s each on 16 vCPUs (AMD EPYC, Intel Xeon).", "HSE06 levels in VASP, 4 runs (99 to 101 atoms): 106 to 375 s each on 16 vCPUs (AMD EPYC, Intel Xeon).", "r²SCAN optical spectrum in VASP, 4 runs (99 to 101 atoms): 388 to 688 s each on 16 vCPUs (AMD EPYC, Intel Xeon).", "r²SCAN response to a field in VASP (again, by damped steps, as the Born charges had missed their sum rule) (99 atoms): 1,387 s on 16 vCPUs (AMD EPYC)."]}